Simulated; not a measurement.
{"property": "capture of carriers at a defect's level", "host": "wurtzite GaN", "formula": "GaN", "space_group": "P6_3mc", "defect": "Sc on a site of Ga next to a vacancy of N", "symbol": "Sc_Ga–v_N", "level": "(0/-1)", "series": ["Capture at the levels of Sc_Ga–v_N in wurtzite GaN", "Capture at the (0/-1) level of Sc_Ga in wurtzite GaN, alone and with a neighbouring defect", "Capture at the (0/-1) level of v_N in wurtzite GaN, alone and with a neighbouring defect"], "method": "Every value is calculated by DFT, and not measured, in our plane-wave PAW DFT code. Each is under its method's name: the screened hybrid HSE06; DD-r²SCAN, which is r²SCAN with a share of 1/ε∞ = 0.184 of unscreened exact exchange; the middle-range hybrid HISS; or plain r²SCAN, whose gap is too narrow. The cell has 156 sites, on r²SCAN's lattice, with one mean-value k-point and smooth cutoffs centred on 480 eV (HSE06 and HISS) and 510 eV (DD-r²SCAN and r²SCAN). Each charge's start came from a search of many sites, shapes and spins in r²SCAN and HSE06, on an earlier build. HSE06 relaxed those starts. To find two states that a downhill path joins, one charge's structure is then given the other charge and relaxed. Each method relaxed both states at those spins, and followed each along the line through the minima, with closed shells kept unpolarised. Lower electronic states were searched for at both minima's structures, and not at the other points. The points take a looser SCF tolerance than the default, which moved a test's energy by under 0.2 meV. Where the carrier leaves its orbital on the defect, the difference of the two curves is extended as a straight line. Levels have Kumagai and Oba's correction (Phys. Rev. B 89, 195205), and count from that method's own band edges. The ions beyond the cell are added, as a second vibration that a point charge displaces, to the relaxation energies, Huang–Rhys factors, light, barriers and cross-sections. Cross-sections follow Alkauskas, Yan and Van de Walle (Phys. Rev. B 90, 075202), on each method's anharmonic curves. All take HSE06's electron–phonon coupling with the bands within 26 meV of the edge, uncorrected for the cell's charge, and a point charge's Sommerfeld factor at HSE06's harmonic mean mass. That analysis is by our own code. There is no spin–orbit coupling, dispersion term, vibrational entropy or narrowing of the gap by vibrations.", "lab_check": {"result": "This kind missed most of the marks that were set before it was compared with measurements. Only its levels passed. The figures are HSE06's, mostly for Si, Ge and GaN, and no gate oxide or silicon nitride was checked.", "levels": "Passed in HSE06 and DD-r²SCAN, and missed in the other two. 55 of 57 were found, and missed by 0.13 eV on average (10% of the gap), and by up to 0.67. DD-r²SCAN's missed by 0.13, HISS's by 0.18 and r²SCAN's by 0.28. Differences within a host missed by 0.14 eV, which is 90% of their mean size, though those over 0.2 eV had the right sign in 93% of pairs. The only three in oxides (Ga₂O₃ and ZnO) were all about 0.4 eV too shallow (34 to 71% of their depth). HSE06's gaps of GaN and AlN are 8% too narrow, and the other hybrids' 5 to 16% too wide. Oxides' gaps may be further off.", "relaxation_energies": "Missed. 20 were too large by 0.17 eV on average (53% of the measured mean), as an offset and not a factor, and the other hybrids' were larger still. In GaN about 0.07 eV of that comes from how the measured ones are defined. Changes within a host were good to 28%, and those over 0.1 eV had the right sign in 96% of pairs. Ten phonon energies were 37% too low, largely as they leave out the ions beyond the cell.", "light": "Missed. All 16 energies were too low, by 0.45 eV on average (17%; DD-r²SCAN's missed by 12% and HISS's by 11%) and by up to 1.3 in ZnO, though changes over 0.2 eV within a host all had the right sign. Ten widths in GaN were within 11% on average, but their order was unreliable.", "cross_sections": "Missed badly. 30 of 44 got a value. The 16 that release under three times their relaxation energy were off by a median factor of 10, and by up to 10⁵. The other 14 were off by a median factor of about 6,000, and by up to 10¹⁰ or more, nearly all too low, as were all 7 at attractive centres.", "barriers": "Missed. The cross-sections' own had a value for only 11, which missed by 0.02 eV on average, or as much as their size. Of the 16 classical barriers on the curves, 8 were under 0.1 eV, and the rest were 0.12 to 2.3 eV. So a high barrier or a small cross-section here doesn't show that the real capture is slow."}, "known_error": "A random sample, of 69 levels of 25 defects, was repeated in HSE06 in a cell about twice as large, at one k-point. In gaps over 2 eV the levels moved by 0.3% of the gap on average, the relaxation energies by 1.5% of their mean and the barriers by 5% of theirs. In narrower gaps those were 1.3%, 7% and 27%, the last mostly in a few cases. Cross-sections typically moved under twofold, but at worst by over 10⁵ (in Ge). By the later, fuller set of those repeats, about one in nine distances between the minima, and one in seven Huang–Rhys factors, moved by 10% or more. Searching 26 crossings in all coordinates changed their barriers by about 20% of their mean, and lowered 5 by over 0.1 eV. In a small cell, VASP's HSE06 repeated 172 sums of the two relaxation energies to 0.3% of their mean in the wider gaps, and to 0.5% in the narrower. In one more it ended in another electronic state, and was 55% higher. A barrier that rests on an extended curve is rough. Searching 61 defects again, with three times the random moves, found a lower state at 7 of their 183 stable charges (4%).", "definitions": "Q is the mass-weighted distance along the straight line from the higher charge's minimum (x = 0) to the lower's (x = 1). A charge's relaxation energy is its energy at the other's structure above its own minimum. Its phonon energy is from the cell's curvature along Q about that minimum, and its Huang–Rhys factor counts the phonons in its relaxation. A barrier on the curves is the least classical energy at which the two states meet, with the carrier at its band's edge. Tunnelling or a crossing off the line can make a real activation energy far lower, and a repulsive centre's field adds to it. Marcus's is (released − λ)²/4λ, for the mean relaxation energy λ, where the two are within twofold. A capture is inverted if it releases more than the final charge's relaxation energy. Light's energies are vertical ones, between the level and that band's edge. They're given where they lie in the gap and both charges keep the carrier on the defect, and don't show that it glows. A width is at half height, for a Gaussian. It takes one vibration along the line for all those in the cell, and so is narrower than they would give wherever soft and stiff ones both take part. A cross-section is for direct capture by many phonons alone, into one final structure, and is the coefficient over √(3kT/m), with the density-of-states mass. It leaves out capture through excited or hydrogen-like states, other vibrations, Auger capture and light, so a real one can be far larger. The carrier is taken to be in its band, though many oxides trap holes by themselves. A host's atom between the sites, with an empty site beside it, has sometimes just swung aside by about 1 Å, with its bonds whole. A small v is a vacancy.", "notes_with_values_in_HSE06_unless_they_name_another_method": ["Some of these results are doubtful; see the notes after them."], "band_gap_eV": {"HSE06": 3.21, "DD-r²SCAN": 3.69, "HISS": 4.06, "r²SCAN": 2.36}, "level_above_valence_band_eV": {"HSE06": 3.1, "DD-r²SCAN": 3.29, "HISS": 3.53, "r²SCAN": 2.5}, "distance_between_the_minima_u½Å": {"HSE06": 2.17, "DD-r²SCAN": 2.2, "HISS": 2.18, "r²SCAN": 2.15}, "longest_move_of_an_atom_Å": {"HSE06": 0.12, "DD-r²SCAN": 0.13, "HISS": 0.12, "r²SCAN": 0.12}, "part_of_each_relaxation_energy_from_ions_beyond_the_cell_eV": 0.14, "states": [{"charge": 0, "net_spin_μB": 1, "structure_in_HSE06": "One Sc lies on a 4-fold site of Ga, with 3 N at 2.06 to 2.09 Å. A 4-fold site of N is empty, 1.77 Å from the Sc.", "relaxation_energy_eV": {"HSE06": 0.62, "DD-r²SCAN": 0.64, "HISS": 0.68, "r²SCAN": 0.58}, "phonon_energy_meV": {"HSE06": 29, "DD-r²SCAN": 29, "HISS": 31, "r²SCAN": 28}, "Huang_Rhys_factor": {"HSE06": 18.0, "DD-r²SCAN": 19.0, "HISS": 19.0, "r²SCAN": 17.0}}, {"charge": -1, "net_spin_μB": 2, "structure_in_HSE06": "One Sc lies on a 4-fold site of Ga, with 3 N at 2.11 to 2.13 Å. A 4-fold site of N is empty, 1.70 Å from the Sc.", "relaxation_energy_eV": {"HSE06": 0.61, "DD-r²SCAN": 0.64, "HISS": 0.68, "r²SCAN": 0.57}, "phonon_energy_meV": {"HSE06": 30, "DD-r²SCAN": 30, "HISS": 31, "r²SCAN": 29}, "Huang_Rhys_factor": {"HSE06": 17.0, "DD-r²SCAN": 18.0, "HISS": 19.0, "r²SCAN": 16.0}}], "electron_capture": {"reaction": "Sc_Ga–v_N(0) + e⁻ → Sc_Ga–v_N(-1)", "centre": "neutral", "energy_released_eV": {"HSE06": 0.11, "DD-r²SCAN": 0.4, "HISS": 0.53, "r²SCAN": -0.13}, "barrier_on_the_curves_eV": {"DD-r²SCAN": 0.02, "HISS": 0.01}, "Marcus's_barrier_eV": {"HSE06": 0.1, "DD-r²SCAN": 0.02, "HISS": 0.01, "r²SCAN": 0.22}, "absorbed_light_that_frees_the_carrier_eV": {"HSE06": 0.73, "DD-r²SCAN": 1.04, "HISS": 1.21, "r²SCAN": 0.45}, "direct_multiphonon_cross_section_at_300_K_cm²": {"HSE06": 1.8e-18, "DD-r²SCAN": 6.1e-17, "HISS": 1.1e-16, "r²SCAN": 8.3e-21}, "its_range_among_the_hybrids_in_decades": 1.8, "in_HSE06": {"coupling_eV_per_u½Å": 0.0052, "coupling_taken_at": "Sc_Ga–v_N(-1)", "Sommerfeld_factor_at_300_K": 1.0, "coefficient_at_300_K_cm³_per_s": 4.8e-11, "cross_section_cm²": {"150 K": 3.9e-19, "450 K": 3.6e-18}, "its_activation_energy_near_300_K_eV": 0.05}}, "hole_capture": {"reaction": "Sc_Ga–v_N(-1) + h⁺ → Sc_Ga–v_N(0)", "centre": "attractive", "energy_released_eV": {"HSE06": 3.1, "DD-r²SCAN": 3.29, "HISS": 3.53, "r²SCAN": 2.5}, "barrier_rests_on_an_extended_curve_in": "HSE06, DD-r²SCAN, HISS and r²SCAN", "barrier_on_the_curves_eV": {"HSE06": "over 2.5", "DD-r²SCAN": "over 2.5", "HISS": "over 2.5"}, "Marcus's_barrier_eV": {"HSE06": "over 2.5", "DD-r²SCAN": "over 2.5", "HISS": "over 2.5", "r²SCAN": 1.61}, "emitted_light_eV": {"HSE06": 2.48, "DD-r²SCAN": 2.65, "HISS": 2.85, "r²SCAN": 1.92}, "its_width_at_0_K_eV": {"HSE06": 0.38, "DD-r²SCAN": 0.38, "HISS": 0.39, "r²SCAN": 0.36}, "doubts_on_the_cross_section": "In HSE06 the capture releases over three times its relaxation energy, where one vibration gives far too little, and other routes usually take over. An attractive centre often captures much faster through its hydrogen-like states.", "direct_multiphonon_cross_section_at_300_K_cm²": {"HSE06": "under 1e-24", "DD-r²SCAN": "under 1e-24", "HISS": "under 1e-24", "r²SCAN": "under 1e-24"}, "in_HSE06": {"coupling_eV_per_u½Å": 0.0049, "coupling_taken_at": "Sc_Ga–v_N(0)", "Sommerfeld_factor_at_300_K": 12.0}}, "agreement_between_methods": {"the_level_lies": {"in the gap's upper half": "HSE06, DD-r²SCAN and HISS", "outside the gap": "r²SCAN"}, "the_lower_barrier_on_the_curves_is": {"the electron's": "HSE06, DD-r²SCAN, HISS and r²SCAN"}, "the_electron's_capture_is": {"not inverted": "HSE06, DD-r²SCAN, HISS and r²SCAN"}, "the_hole's_capture_is": {"inverted": "HSE06, DD-r²SCAN, HISS and r²SCAN"}, "range_of_λ_among_the_hybrids_as_percent_of_its_mean": 10}, "atoms_in_HSE06": {"orbital_that_takes_the_carrier": "By Löwdin's projections at x = 0.5 and one k-point, which can make like atoms differ, it has 23% on Sc1 (mostly d), 19% on Ga2 (mostly p), 15% on Ga1 (mostly p), 6% on N5 (mostly p) and 6% on N4 (mostly p), and 5% on the half of the atoms that is furthest from the defect.", "bonds_and_near_distances_that_change_most_Å_from_0_to_-1": ["Ga3–Ga1 3.180 → 3.030", "Ga2–Sc1 3.018 → 2.875", "Ga1–Sc1 3.029 → 2.890", "Ga2–Ga3 3.15 → 3.04", "Sc1–Ga3 2.99 → 2.89", "N2–Sc1 2.071 → 2.127", "Ga4–N4 1.998 → 1.942", "N7–Ga2 1.933 → 1.986", "N1–Sc1 2.059 → 2.106", "N8–Ga1 1.956 → 2.003", "N6–Ga1 1.944 → 1.985"], "shortest_distances_between_a_vacancy's_neighbours_Å": ["Ga–Sc 2.99 → 2.89 (3.18 in the perfect crystal)", "Ga–Sc 3.02 → 2.88 (3.18 in the perfect crystal)", "Ga–Sc 3.03 → 2.89 (3.18 in the perfect crystal)", "Ga–Ga 2.97 → 3.04 (3.18 in the perfect crystal)", "Ga–Ga 3.15 → 3.04 (3.18 in the perfect crystal)", "Ga–Ga 3.18 → 3.03 (3.18 in the perfect crystal)"], "columns": "atom | place at x = 0, in Å from the defect's middle | move to x = 1, in Å | moments at x = 0 and 1, in μB | Bader charges likewise", "nearest_atoms": ["Ga1 | 1.59 -1.73 0.25 | -0.06 0.04 0.10 | 0.10 0.25 | 1.11 0.98", "Ga2 | 0.09 -0.90 -2.18 | -0.07 0.07 0.03 | 0.06 0.25 | 1.20 0.98", "Ga3 | -1.59 -1.70 0.36 | 0.08 0.01 -0.02 | 0.22 0.25 | 1.01 0.98", "N1 | -1.65 1.95 -0.30 | 0.00 -0.01 -0.01 | 0.01 0.01 | -1.74 -1.74", "N2 | 0.01 0.99 2.35 | 0.00 -0.02 0.01 | 0.00 0.01 | -1.73 -1.74", "N3 | 1.67 1.94 -0.29 | 0.01 0.00 -0.02 | 0.01 0.01 | -1.74 -1.74", "N4 | 0.02 0.97 -2.80 | 0.00 0.06 -0.09 | 0.01 0.08 | -1.68 -1.69", "N5 | 1.58 -1.74 2.24 | 0.05 -0.04 0.11 | 0.00 0.07 | -1.67 -1.68", "N6 | 1.60 -3.60 -0.30 | 0.00 0.02 0.02 | 0.00 0.01 | -1.68 -1.68", "N7 | 1.65 -1.79 -2.90 | -0.04 0.03 0.01 | 0.02 0.03 | -1.68 -1.68", "N8 | 3.25 -0.84 -0.30 | -0.01 -0.01 0.01 | 0.04 0.07 | -1.68 -1.68", "Ga4 | 0.02 0.98 -4.79 | 0.00 0.02 -0.04 | 0.00 0.01 | 1.68 1.68"]}, "curves_in_HSE06": {"columns": "x | Q in u½Å | the cell's energy in eV above its own minimum, of Sc_Ga–v_N(0) | of Sc_Ga–v_N(-1). Brackets mark a point that the curve leaves out, as one charge's electrons are changing their state there or before it, and a dash one that wasn't obtained.", "points": ["-2.40 | -5.21 | 2.591 | –", "-1.75 | -3.79 | 1.393 | –", "-1.13 | -2.46 | 0.595 | –", "-0.54 | -1.18 | 0.138 | (1.030)", "0.00 | 0.00 | 0.000 | 0.469", "0.25 | 0.54 | 0.030 | 0.268", "0.50 | 1.08 | 0.119 | 0.121", "0.75 | 1.63 | 0.269 | 0.031", "1.00 | 2.17 | 0.479 | 0.000", "1.54 | 3.33 | (0.855) | 0.145", "2.09 | 4.53 | – | 0.606", "2.64 | 5.73 | – | 1.403", "3.23 | 7.00 | – | 2.601"]}, "host_crystal": {"primitive_cell_Å": ["3.1839 0.0000 0.0000", "-1.5920 2.7574 0.0000", "0.0000 0.0000 5.1846"], "supercell_matrix": [[3, -1, 1], [-2, -3, 2], [1, -2, -2]], "nearest_image_Å": 12.6, "means_over_directions_in_r²SCAN": {"optical_permittivity": 5.43, "static_permittivity": 9.95, "mean_longitudinal_optical_phonon_meV": 91}, "masses_of_one_band_and_valley_in_HSE06": {"electron": {"density_of_states": 0.2, "harmonic_mean": 0.2}, "hole": {"density_of_states": 1.4, "harmonic_mean": 0.51}}}, "notes_on_the_results": {"notes_with_values_in_HSE06_unless_they_name_another_method": ["In the search for starts Sc_Ga–v_N(-1) had another spin within 0.1 eV, so its spin is undecided.", "In r²SCAN the level lies outside the gap, so one of the two charges would give up its carrier to a band."]}, "run_times": ["HSE06 relaxation and search for lower electronic states in our DFT code, 3 runs (155 atoms): 24 to 28 s each on one H200.", "HSE06 in our DFT code: both charges' relaxations, the points of both curves, and the searches for lower electronic states (155 atoms): 221 s on one H200.", "HSE06 relaxation of the perfect supercell, and band edges in the primitive cell, in our DFT code (156 atoms): 19 s on one H200.", "HSE06 electron–phonon couplings with the band edges in our DFT code (155 atoms): 152 s on one H200.", "DD-r²SCAN in our DFT code: both charges' relaxations, the points of both curves, and the searches for lower electronic states (155 atoms): 271 s on one H200.", "DD-r²SCAN relaxation of the perfect supercell, and band edges in the primitive cell, in our DFT code (156 atoms): 17 s on one H200.", "HISS in our DFT code: both charges' relaxations, the points of both curves, and the searches for lower electronic states (155 atoms): 255 s on one H200.", "HISS relaxation of the perfect supercell, and band edges in the primitive cell, in our DFT code (156 atoms): 28 s on one H200.", "r²SCAN in our DFT code: both charges' relaxations, the points of both curves, and the searches for lower electronic states (155 atoms): 719 s on 32 vCPUs (AMD EPYC).", "r²SCAN relaxation of the perfect supercell, and band edges in the primitive cell, in our DFT code (156 atoms): 12 s on one H200."]}